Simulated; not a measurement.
{"formula": "Rh3Al5", "space_group": "Cmmm", "property": "relaxed structure and formation energy", "method": {"name": "r²SCAN", "program": "dft", "known_error": "On alloys and other crystals with few anions or none in our tests, it missed measured formation enthalpies by 0.05 eV per atom and volumes by 1.5% on average. Its competing phases and elements may have used any of our builds. Put on one zero, their energies agreed within 0.13 meV per atom in nine of ten, but about one magnetic run in fifty ended in another state."}, "notes": ["A learned potential took the relaxation's first steps, and DFT finished it. No distortion of lower symmetry was looked for, except any that an order of spins or orbitals brings, so the crystal may be unstable against one.", "The hull is built from a list of measured and predicted phases of these elements, in the same method. Most of those were relaxed by a learned potential and then loosely by DFT, which in a few left the potential's cell as it was.", "In our tests the cohesive energies of 22 transition metals missed by 0.4 eV per atom on average, and a compound carries its elements' errors in proportion.", "The states at the Fermi level are averaged over about 0.1 eV.", "A label such as Rh1 counts that element's sites, in the structure's order.", "The formation energy is relative to fcc Rh and fcc Al."], "structure": {"cell": {"a": 7.383, "b": 7.436, "c": 4.042}, "sites": [["Rh", "2a", 0, 0, 0], ["Rh", "4h", 0.299, 0, 0.5], ["Al", "2b", 0.5, 0, 0], ["Al", "4e", 0.25, 0.25, 0], ["Al", "4j", 0, 0.2068, 0.5]], "relaxed_in": "r²SCAN", "before_relaxation": {"source": "a calculated one from the Alexandria database", "space_group": "Cmmm", "cell": {"a": 7.452, "b": 7.513, "c": 4.058}, "sites": [["Rh", "2a", 0, 0, 0], ["Rh", "4h", 0.2996, 0, 0.5], ["Al", "2b", 0.5, 0, 0], ["Al", "4e", 0.25, 0.25, 0], ["Al", "4j", 0, 0.2069, 0.5]]}}, "values": {"formation_energy_eV_per_atom": -0.845, "energy_above_hull_meV_per_atom": 106, "cohesive_energy_eV_per_atom": 5.13, "band_gap_eV": 0.0, "states_at_fermi_level_per_eV_per_atom": 0.35, "unenhanced_sommerfeld_coefficient_mJ_per_K2_per_mol_of_atoms": 0.82, "density_g_per_cm3": 6.64, "volume_Å3_per_atom": 13.87, "magnetic_order": "none", "dimensions_of_bonding": 3, "is_polar": false, "nearest_neighbours_Å": {"Rh–Al": 2.51}, "neighbours": {"Rh1": "8 Al (4 at 2.54 and 4 at 2.62 Å) and 4 Rh at 2.99 Å [cuboctahedron]", "Rh2": "10 Al at 2.51 to 2.77 Å and 3 Rh (1 at 2.97 and 2 at 2.99 Å)", "Al1": "4 Rh at 2.51 Å and 8 Al (4 at 2.62 and 4 at 2.97 Å) [distorted cuboctahedron]", "Al2": "6 Rh (2 at 2.62 and 4 at 2.77 Å) and 6 Al (2 at 2.62 and 4 at 2.76 Å) [cuboctahedron]", "Al3": "6 Rh (2 at 2.54, 2 at 2.64 and 2 at 2.69 Å) and 6 Al (4 at 2.76 and 2 at 2.97 Å)"}, "lowest_mixture_of_other_formulas": [{"formula": "Rh2Al5", "space_group": "P6_3/mmc", "share_of_atoms": 0.583, "formation_energy_eV_per_atom": -0.797, "structure_is_from": "the Materials Project"}, {"formula": "RhAl", "space_group": "Pm-3m", "share_of_atoms": 0.417, "formation_energy_eV_per_atom": -1.167, "structure_is_from": "the Materials Project"}], "energy_above_that_mixture_meV_per_atom": 106}, "notes_on_the_results": {"notes": ["Another structure of this formula, one built by analogy in space group P-1, lies 84 meV per atom below the crystal. That structure has a formation energy of −0.929 eV per atom and 14.5 Å³ per atom, and is listed with 16 atoms in its primitive cell. On its own mesh of k-points, that structure's gap is zero in r²SCAN.", "No lower state came from starting with parallel or opposed spins."]}, "run_times": {"relaxation_and_ground_state": ["The learned potential PET-MAD, first guess at the structure, which DFT may not use (8 atoms): 13 s on 4 vCPUs (Intel Xeon).", "r²SCAN single point, 12 runs: from 5 s (8 atoms, 300 k-points, light settings) to 24 s (16 atoms, 160 k-points, spin-polarised, light settings) on 4 vCPUs, summing to 2.5 min.", "r²SCAN relaxation, 2 runs (8 atoms): 20 s (336 k-points, 6 steps) and 23 s (800 k-points, 4 steps) on 4 vCPUs (Intel Xeon).", "r²SCAN single point with band energies (8 atoms, 384 k-points, bands at 322 k-points): 5 s on 16 vCPUs (Intel Xeon).", "Together these used 15 vCPU-minutes."]}}